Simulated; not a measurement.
{"formula": "BaAuSn2", "space_group": "C2/c", "property": "electric field gradients and quadrupole couplings", "method": {"name": "r²SCAN", "program": "dft", "known_error": "These runs use's own PAW data, which differ from the ground state's."}, "notes": ["The gradients are for atoms at rest. Vzz is the tensor's principal value of largest size. A coupling is the size of eQVzz/h, for the isotope's tabulated quadrupole moment Q (Stone, IAEA, INDC(NDS)-0833, 2021).", "Spin–orbit coupling is left out, which can move the gradients at and beside Au and Sn. In our tests it moved some heavy elements' by next to nothing, and Bi's in Bi₂Se₃ by over half."], "caution": "Some of these results are doubtful; see the notes after them.", "values": {"sites": {"Ba": {"Vzz_1e21_V_per_m2": 2.11, "asymmetry": 0.17, "isotope": "137Ba", "quadrupole_coupling_size_MHz": 12.1, "highest_NQR_line_MHz": 6.06}, "Au": {"Vzz_1e21_V_per_m2": 10.8, "asymmetry": 0.54, "Vzz_axis": "at 56° to its shortest bond (to Sn)", "isotope": "197Au", "quadrupole_coupling_size_MHz": 143, "highest_NQR_line_MHz": 75.1}, "Sn": {"Vzz_1e21_V_per_m2": -13.4, "asymmetry": 0.66}}}, "structure": {"cell": {"a": 6.712, "b": 11.867, "c": 6.494, "beta": 114.47}, "sites": [["Ba", "4e", 0, 0.1159, 0.25], ["Au", "4e", 0, 0.7868, 0.25], ["Sn", "8f", 0.0923, 0.3851, 0.0748]], "relaxed_in": "r²SCAN", "starting_structure": "a calculated one from the Alexandria database"}, "ground_state": {"method": "r²SCAN", "program": "dft", "energy_above_hull_meV_per_atom": 49, "magnetic_order": "none"}, "notes_on_the_results": {"notes": ["By Löwdin's projections in the DFT code, Au's d orbitals hold 9.64 electrons, and dxy + dx²−y² − (dxz + dyz)/2 − dz² is −0.01, with z along the axis of Vzz. These counts move charge from anions to cations, so they compare only between sites with like neighbours, and to about 0.03 electron. A positive imbalance makes Vzz more positive, but uneven p orbitals, which aren't counted, often outweigh it.", "The gradient at Au is less sure than the known error says. Those of linear gold(I) were 11 to 38% too small, and those of square-planar gold(III) up to 1.9 mm/s off, most of all where the measured one is near zero.", "At Ba and Sn, a coarser mesh of k-points may change the gradient by up to a quarter, or by 0.04 × 10²¹ V/m² where it is small.", "The remaining notes are on the crystal's structure and ground state.", "The crystal lies 49 meV per atom above another structure of this formula, one built by analogy with a form of BaCuSn₂, in space group Cmcm."]}, "run_times": {"this_property": ["r²SCAN single point with electric field gradients (8 atoms, 1,872 k-points): 52 s on 16 vCPUs (Intel Xeon).", "r²SCAN single point with electric field gradients on a coarser k-mesh as a check (8 atoms, 864 k-points): 1.9 min on 4 vCPUs (Intel Xeon).", "r²SCAN single point (8 atoms, 420 k-points): 8 s on 16 vCPUs (AMD EPYC).", "Together these used 24 vCPU-minutes."]}}